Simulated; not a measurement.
{"formula": "ZrNi4Si2", "space_group": "P4_2/mnm", "property": "relaxed structure and formation energy", "method": {"name": "r²SCAN", "program": "dft", "known_error": "On alloys and other crystals with few anions or none in our tests, it missed measured formation enthalpies by 0.05 eV per atom and volumes by 1.5% on average. Its competing phases and elements may have used any of our builds. Put on one zero, their energies agreed within 0.13 meV per atom in nine of ten, but about one magnetic run in fifty ended in another state."}, "notes": ["A learned potential took the relaxation's first steps, and DFT finished it. No distortion of lower symmetry was looked for, except any that an order of spins or orbitals brings, so the crystal may be unstable against one.", "The hull is built from a list of measured and predicted phases of these elements, in the same method. Most of those were relaxed by a learned potential and then loosely by DFT, which in a few left the potential's cell as it was.", "In our tests the cohesive energies of 22 transition metals missed by 0.4 eV per atom on average, and a compound carries its elements' errors in proportion.", "The states at the Fermi level are averaged over about 0.1 eV.", "The formation energy is relative to ω-Zr (lower in r²SCAN than its usual form), ferromagnetic fcc Ni and diamond Si.", "Our list of phases has no other structure of this formula, so none was compared."], "values": {"formation_energy_eV_per_atom": -0.669, "energy_above_hull_meV_per_atom": 45, "cohesive_energy_eV_per_atom": 5.47, "band_gap_eV": 0.0, "states_at_fermi_level_per_eV_per_atom": 0.7, "unenhanced_sommerfeld_coefficient_mJ_per_K2_per_mol_of_atoms": 1.65, "density_g_per_cm3": 7.27, "volume_Å3_per_atom": 12.47, "magnetic_order": "none", "dimensions_of_bonding": 3, "is_polar": false, "nearest_neighbours_Å": {"Ni–Si": 2.29, "Zr–Si": 2.75}, "neighbours": {"Zr": "6 Si (2 at 2.75 and 4 at 2.82 Å), 12 Ni at 3.05 Å and 2 Zr at 3.65 Å", "Ni": "3 Si (1 at 2.29 and 2 at 2.30 Å), 6 Ni (1 at 2.48, 1 at 2.50 and 4 at 2.54 Å) and 3 Zr at 3.05 Å", "Si": "6 Ni (2 at 2.29 and 4 at 2.30 Å) and 3 Zr (1 at 2.75 and 2 at 2.82 Å)"}, "shortest_distances_of_other_pairs_Å": {"Si–Si": 3.65}, "lowest_mixture_of_other_formulas": [{"formula": "Zr6Ni16Si7", "space_group": "Fm-3m", "share_of_atoms": 0.518, "formation_energy_eV_per_atom": -0.787, "structure_is_from": "the Materials Project"}, {"formula": "Ni2Si", "space_group": "Pnma", "share_of_atoms": 0.268, "formation_energy_eV_per_atom": -0.529, "structure_is_from": "the Materials Project"}, {"formula": "ZrNi3Si2", "space_group": "C2/m", "share_of_atoms": 0.214, "formation_energy_eV_per_atom": -0.768, "structure_is_from": "Alexandria"}], "energy_above_that_mixture_meV_per_atom": 45}, "structure": {"cell": {"a": 6.92, "c": 3.645}, "sites": [["Zr", "2a", 0, 0, 0], ["Ni", "8i", 0.1578, 0.5886, 0], ["Si", "4f", 0.2806, 0.2806, 0]], "relaxed_in": "r²SCAN", "before_relaxation": {"source": "a calculated one from the Alexandria database", "space_group": "P4_2/mnm", "cell": {"a": 6.982, "c": 3.677}, "sites": [["Zr", "2a", 0, 0, 0], ["Ni", "8i", 0.1582, 0.5888, 0], ["Si", "4f", 0.2806, 0.2806, 0]]}}, "notes_on_the_results": {"notes": ["The relaxed crystal is itself among the listed phases, one built by analogy.", "No lower state came from starting with parallel or opposed spins."]}, "run_times": {"relaxation_and_ground_state": ["The learned potential PET-OMat, first guess at the structure, which DFT may not use (14 atoms): 12 s on 4 vCPUs (AMD EPYC).", "r²SCAN single point, 11 runs (14 atoms): from 11 s (180 k-points, light settings) to 57 s (180 k-points, spin-polarised, light settings) on 4 vCPUs (Intel Xeon), summing to 5.6 min.", "r²SCAN relaxation (14 atoms, 216 k-points, 6 steps): 10 s on 16 vCPUs (AMD EPYC).", "r²SCAN single point with band energies (14 atoms, 252 k-points, bands at 138 k-points): 26 s on 16 vCPUs (Intel Xeon).", "Together these used 33 vCPU-minutes."]}}